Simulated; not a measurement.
{"formula": "NbCr2", "space_group": "Fd-3m", "property": "surface energy and work function", "of": {"face": "(1 1 0)", "termination": "half a plane of Cr, with NbCr at 1.22 Å beneath it as cut"}, "method": {"name": "r²SCAN on a slab", "program": "dft", "known_error": "In our r²SCAN tests, work functions were 0.2 eV too low on average and up to 0.7 (37 faces of 16 crystals), and five elements' mean surface energies within 21% of measurement; compounds' are untested."}, "notes": ["The slab has no spin, so any moment that Cr would take up at the face is left out.", "The surface stress is rough: in our test on one face of a metal, it went from 0.8 to 1.9 N/m with the mesh and the thickness.", "The cut leaves half of one plane on each side, and a face that ends in a whole plane can have very different values.", "The cut breaks 41.4 Nb–Cr (2.87 Å), 17.8 Cr–Cr (2.44 Å) and 5.9 Nb–Nb (2.99 Å) bonds per nm², for the two new faces together.", "The slab is bare and stoichiometric. A learned potential (PET-OMat) chose its cut and starting positions, from which r²SCAN relaxed it. A reconstruction may have been missed, and no other thickness was tried.", "The remaining notes are on the crystal's structure and ground state.", "r²SCAN puts the magnetic metals Cr, Fe and Co too low in energy beside many of their compounds, so one that has been made can seem unstable, most of all where that element is among its competing phases."], "structure": {"origin_choice": 2, "cell": {"a": 6.914}, "sites": [["Nb", "8a", 0.125, 0.125, 0.125], ["Cr", "16d", 0.5, 0.5, 0.5]], "relaxed_in": "r²SCAN", "starting_structure": "a measured one from the Crystallography Open Database", "slab": {"atoms": 30, "thickness_A": 12.2, "surface_cell": {"a": 4.89, "b": 6.91, "gamma": 90.0}}}, "values": {"surface_energy_J_per_m2": 3.33, "work_function_eV": 4.34, "tensile_surface_stress_averaged_over_directions_N_per_m": 3.6, "outer_atoms_move_out_from_slab_middle_A": {"Cr": -0.27}}, "ground_state": {"method": "r²SCAN", "program": "dft", "energy_above_hull_meV_per_atom": 151, "magnetic_order": "none"}, "notes_on_the_results": {"notes": ["Another cut of this face gives 3.29 J/m², as the mean of its two sides."]}, "run_times": {"this_property": ["The learned potential PET-OMat, first guess at the structure, which DFT may not use (6 atoms): 11 s on 4 vCPUs (Intel Xeon).", "The learned potential PET-OMat, screening and relaxations of candidate slabs, 4 runs (at most 112 atoms): from 42 s (1 face) to 2.9 min (7 faces) on 16 vCPUs (AMD EPYC), summing to 5.7 min.", "r²SCAN relaxation in a fixed cell, 7 runs (cell with vacuum): from 1.8 min (24 atoms, 64 k-points, 6 steps) to 36 min (60 atoms, 24 k-points, 8 steps) on 16 vCPUs, summing to 96 min.", "r²SCAN single point, 10 runs: from 41 s (24 atoms, 144 k-points, cell with vacuum) to 8.2 min (60 atoms, 48 k-points, cell with vacuum) on 16 vCPUs, summing to 26 min.", "r²SCAN single point, 3 runs (6 atoms): from 59 s (2,736 k-points) to 3.5 min (2,592 k-points) on 4 vCPUs, summing to 5.7 min.", "Together these used 35 vCPU-hours.", "These runs were for 7 cuts of its faces together."]}}